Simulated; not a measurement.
{"title": "On amorphous HfF₄, one Hf atom takes 2 PMe₃", "sort": "ligand addition", "process": "A model of a step in thermal atomic layer etching. Materials and reagents are varied systematically, so this pair needn't be a known or workable etch.", "surface": "amorphous HfF₄. The reacting atom is one of the top Hf atoms, chosen for its low coordination. It starts with 6 F as neighbours, of which 2 F are terminal.", "notation": "Each energy is that of its equation's right side less the left, so it's negative where energy is released. What isn't in square brackets is a gas. PMe₃ is trimethylphosphine.", "series": [{"series": "On fluorides and fluorinated surfaces, a metal atom takes 2 PMe₃", "what_changes": "the surface", "here": "amorphous HfF₄"}, {"series": "On surfaces of HfF₄, a metal atom takes 2 PMe₃", "what_changes": "the face or the site", "here": "amorphous HfF₄"}, {"series": "On amorphous HfF₄, one Hf atom takes 2 of a neutral base", "what_changes": "the ligand", "here": "PMe₃"}, {"series": "On amorphous HfF₄, one Hf atom takes one PMe₃ after another", "what_changes": "their number", "here": 2}], "method": {"slab": "The slab is the lowest of 16 melts that were quenched within about 25 ps by the learned potential PET-MAD with D3(BJ). Both its sides were relaxed in r²SCAN+rVV10 before its lowest atoms were held. For this record DFT relaxed all but the 41 held atoms of the slab's 105 (Hf₂₁F₈₄), in a periodic cell of 11.80 by 11.80 Å at 90° (1.39 nm²) that is 30 Å high.", "dft": "Plane-wave PAW DFT in our DFT code, with a cutoff of 570 eV (around which the plane waves fade out), the Γ point alone, Gaussian smearing of 0.02 eV and a dipole correction. Each gas is one molecule in a box, at the same cutoff. Structures were converged on r²SCAN+rVV10's own forces, to 0.03 eV/Å unless a doubt says otherwise, by our optimiser, in which a learned potential only chooses the next point. Each energy is then a single point with a search for lower electronic states, magnetic ones included. The values in HSE06-D3(BJ), rev-vdW-DF2, RPBE and ωB97M-V are such single points on r²SCAN+rVV10's structures, and not those methods' own minima or saddles. RPBE has no dispersion term, so can put a state that dispersion binds, as it does a large adsorbed molecule, far too high.", "search": "Each changed surface was searched with the potential PET-MAD-S 1.6, learned from r²SCAN without spin, with D3(BJ) added, in 144 to 480 relaxations from random starts, short hot dynamics, ligands placed anew and hops of anions. Only forms in which every ligand is whole and bonded to the reacting atom, and no other metal atom has moved by over 1.6 Å, were counted. Those counts include a deeper search, from new starts and with more moves of anions, for the surface with 2 PMe₃ on its Hf atom and the surface without its Hf atom and 4 F. Molecules' shapes and spins were searched with the learned potential OrbMol-v2. DFT relaxed the lowest one or few of each, and its own lowest is given. A lower form may exist."}, "known_errors": ["This sort of step hasn't been checked against measurements on surfaces.", "A search with twice the effort and another seed led DFT to a form of one of the changed surfaces over 0.1 eV lower in 11 of 46 repeated cases (by up to 1.33 eV). Those repeats were made without any deeper search. On halides, slabs with 1.5 to 2.1 times the atoms changed 12 cases' energies by 0.076 eV on average (2.1% of their mean size), and by at most 0.22. VASP, on the same structures and where it found the same total moments, changed 26 cases' energies by 0.035 eV on average (1.3% of their mean size), and by at most 0.18. A finer k-mesh changed 24 cases' energies by 0.007 eV on average (0.2% of their mean size), and by at most 0.08.", "With two or more ligands on the atom, one search alone can miss a far lower form. ", "Molecules and crystals passed our check of the changes between like cases, against measured or tabulated enthalpies, which include the vibrations that these energies lack. r²SCAN+rVV10's mean errors, with their shares of the enthalpies' mean size, were 0.17 eV (5%) for 19 sublimations of halides, 0.10 eV (9%) for 13 gaseous dimers and adducts, 0.31 eV (33%) for 9 gas reactions that each exchange two to four F for Cl (half of it from InF₃ alone) and 0.33 eV (35%) for 4 reactions that form gaseous acetylacetonates. In the first two groups its values mostly lie above the enthalpies. On r²SCAN+rVV10's structures the four shares were 4, 8, 50 and 52% in HSE06-D3(BJ); 11, 10, 39 and 46% in rev-vdW-DF2; 43, 42, 41 and 53% in RPBE; 4, 5, 35 and 24% in ωB97M-V.", "Energies are electronic ones, extrapolated to no smearing, with no zero-point, thermal or entropy terms and no spin–orbit coupling. They hold for this slab and coverage, and the slab's size wasn't varied for this case.", "These are differences between minima. No barrier was calculated, nor any decomposition of the ligands, and each gas is the one written molecule, though some would condense or form larger ones."], "doubts": ["An amorphous surface has many unlike sites, and this is one site of one small model."], "values": [{"quantity": "energy to take up the last ligand", "definition": "[the surface with 1 PMe₃ on its Hf atom] + PMe₃ → [the surface with 2 PMe₃ on its Hf atom]", "eV": {"r²SCAN+rVV10": -0.53, "HSE06-D3(BJ)": -0.54, "rev-vdW-DF2": -0.34, "RPBE": 0.84, "ωB97M-V": -0.52}, "agreement": "The 4 methods with dispersion agree on the sign, and span 0.20 eV, or 38% of r²SCAN+rVV10's value. RPBE, without dispersion, has the opposite sign to r²SCAN+rVV10."}, {"quantity": "energy for the atom to leave with its ligands", "definition": "[the surface with 2 PMe₃ on its Hf atom] → [the surface without its Hf atom and 4 F] + HfF₄(PMe₃)₂", "eV": {"r²SCAN+rVV10": 3.37, "HSE06-D3(BJ)": 3.17, "rev-vdW-DF2": 2.46, "ωB97M-V": 3.43}}, {"quantity": "energy for the atom to leave as its plain halide", "definition": "[the starting surface] → [the surface without its Hf atom and 4 F] + HfF₄", "eV": {"r²SCAN+rVV10": 3.0, "HSE06-D3(BJ)": 2.72, "rev-vdW-DF2": 2.23, "ωB97M-V": 3.05}}, {"quantity": "energy of the whole removal from this site", "definition": "[the starting surface] + 2 PMe₃ → [the surface without its Hf atom and 4 F] + HfF₄(PMe₃)₂", "eV": {"r²SCAN+rVV10": 1.22, "HSE06-D3(BJ)": 0.99, "rev-vdW-DF2": 0.72, "RPBE": -0.05, "ωB97M-V": 1.36}, "agreement": "The 4 methods with dispersion agree on the sign, and span 0.64 eV, or 52% of r²SCAN+rVV10's value. RPBE, without dispersion, has the opposite sign to r²SCAN+rVV10."}], "notes": ["In the search for the surface with 2 PMe₃ on its Hf atom, the learned potential met a form 0.41 eV below its own lowest, in which a ligand was no longer bonded to the reacting atom, and which DFT didn't calculate. That form was passed over, so the state may be metastable."], "states": {"about": "All of these are r²SCAN+rVV10's, unless a key names another method. An atom's number is its place in the cell, and a bonded neighbour is any atom within about 1.3 times the sum of the covalent radii. A slab's gap and edges are those of the whole thin slab at its k-points, surface states and underside included, so they aren't the material's own. Where a molecule has no bound empty level, its LUMO is a state of its box. The dipole is the whole cell's, and is positive where its positive end is on top. Numbers differ from state to state. Positions are those of the reacting atom, its ligands and their bonded neighbours, or of the atoms around a vacancy, with the vacuum along +z.", "each": [{"state": "the starting surface", "formula": "Hf₂₁F₈₄", "bonded_neighbours_Å": {"Hf101": "F58 1.88, F29 1.88, F81 2.06, F43 2.08, F40 2.08, F64 2.14"}, "bonds_that_tie_it_to_the_surface_Å": {"Hf101": [2.06, 2.08, 2.08, 2.14]}, "bader_charges_e": {"Hf101": 2.89}, "gap_eV": {"r²SCAN+rVV10": 6.51, "HSE06-D3(BJ)": 8.09}, "band_edges_from_the_vacuum_eV": {"r²SCAN+rVV10": {"highest_filled": -10.42, "lowest_empty": -3.9}, "HSE06-D3(BJ)": {"highest_filled": -11.54, "lowest_empty": -3.45}}, "dipole_e_Å": 0.31, "positions_Å": "F29 11.54 6.23 16.30; F40 10.16 8.56 15.70; F43 10.86 7.35 13.63; F58 8.60 5.91 16.45; F64 8.46 6.97 13.86; F81 10.44 4.86 14.20; Hf101 9.96 6.53 15.32"}, {"state": "the surface with 1 PMe₃ on its Hf atom", "formula": "Hf₂₁PC₃H₉F₈₄", "other_starts_relaxed_by_dft_lie_higher_by_eV": [0.0, 0.0, 0.02], "bonded_neighbours_Å": {"Hf101": "F29 1.90, F58 1.92, F43 2.11, F64 2.12, F81 2.15, F40 2.20, P106 2.72"}, "bonds_that_tie_it_to_the_surface_Å": {"Hf101": [2.11, 2.12, 2.15, 2.2]}, "ligands'_bonds_to_metal_atoms_Å": ["PMe₃: P106–Hf101 2.72"], "rise_from_its_starting_place_Å": 0.01, "bader_charges_e": {"Hf101": 2.79, "P106": 1.69}, "gap_eV": {"r²SCAN+rVV10": 4.44, "HSE06-D3(BJ)": 5.49}, "dipole_e_Å": 1.26}, {"state": "the surface with 2 PMe₃ on its Hf atom", "formula": "Hf₂₁P₂C₆H₁₈F₈₄", "other_starts_relaxed_by_dft_lie_higher_by_eV": [0.0, 0.05], "bonded_neighbours_Å": {"Hf101": "F29 1.94, F58 1.95, F81 2.14, F43 2.15, F40 2.22, F64 2.25, P106 2.79, P119 2.87"}, "bonds_that_tie_it_to_the_surface_Å": {"Hf101": [2.14, 2.15, 2.22, 2.25]}, "ligands'_bonds_to_metal_atoms_Å": ["PMe₃: P106–Hf101 2.79", "PMe₃: P119–Hf101 2.87"], "rise_from_its_starting_place_Å": 0.13, "bader_charges_e": {"Hf101": 2.75, "P106": 1.66, "P119": 1.68, "sum over the ligands": 0.4}, "gap_eV": {"r²SCAN+rVV10": 3.73, "HSE06-D3(BJ)": 4.77}, "band_edges_from_the_vacuum_eV": {"r²SCAN+rVV10": {"highest_filled": -5.83, "lowest_empty": -2.1}, "HSE06-D3(BJ)": {"highest_filled": -6.4, "lowest_empty": -1.63}}, "dipole_e_Å": 1.67, "positions_Å": "F29 11.77 6.57 16.12; F40 10.14 8.57 15.49; F43 10.93 7.14 13.69; F58 8.41 5.18 15.60; F64 8.51 7.09 13.89; F81 10.66 4.75 14.22; Hf101 9.96 6.36 15.45; P106 8.90 7.45 17.79; C107 7.26 6.79 18.19; C108 9.91 7.28 19.31; C109 8.70 9.26 17.79; H110 7.28 5.70 18.21; H111 6.90 7.18 19.15; H112 6.56 7.09 17.41; H113 10.03 6.24 19.60; H114 9.43 7.83 20.12; H115 10.89 7.71 19.11; H116 8.09 9.57 18.64; H117 9.68 9.72 17.86; H118 8.21 9.59 16.87; P119 10.56 4.31 17.36; C120 9.34 3.72 18.59; C121 12.11 4.51 18.29; C122 10.86 2.74 16.48; H123 9.08 4.48 19.33; H124 9.73 2.85 19.12; H125 8.43 3.43 18.06; H126 12.07 5.38 18.94; H127 12.33 3.62 18.88; H128 12.92 4.68 17.57; H129 9.95 2.47 15.94; H130 11.67 2.85 15.77; H131 11.11 1.95 17.19"}, {"state": "PMe₃", "formula": "PC₃H₉", "bader_charges_e": {"P1": 1.6}}, {"state": "the surface without its Hf atom and 4 F", "formula": "Hf₂₀F₈₀", "other_starts_relaxed_by_dft_lie_higher_by_eV": [0.06, 0.06, 0.12, 0.28], "bonded_neighbours_Å": {"F39": "Hf86 2.06, Hf93 2.19", "F60": "Hf91 1.89", "Hf86": "F40 1.87, F39 2.06, F75 2.07, F38 2.09, F29 2.10, F41 2.11, F4 2.19", "Hf85": "F17 2.03, F23 2.03, F69 2.04, F49 2.05, F10 2.07, F77 2.08, F63 2.14", "Hf91": "F60 1.89, F30 1.95, F72 2.06, F28 2.10, F66 2.12, F59 2.15, F26 2.18", "F54": "Hf88 1.89", "F77": "Hf85 2.08, Hf99 2.17", "Hf88": "F34 1.89, F54 1.89, F79 2.11, F19 2.13, F64 2.19, F72 2.19, F8 2.30"}, "gap_eV": {"r²SCAN+rVV10": 6.17, "HSE06-D3(BJ)": 7.77}, "dipole_e_Å": 0.2, "positions_Å": "F39 10.83 -3.71 14.05; F54 17.35 -6.09 15.37; F60 8.37 -4.95 13.74; F77 12.93 -8.37 13.70; Hf85 11.38 -7.84 12.42; Hf86 11.46 -1.85 14.67; Hf88 15.67 -5.58 14.66; Hf91 7.07 -4.49 12.45"}, {"state": "HfF₄(PMe₃)₂", "formula": "HfP₂C₆H₁₈F₄", "bonded_neighbours_Å": {"Hf1": "F4 1.92, F5 1.92, F2 1.96, F3 1.96, P6 2.82, P19 2.82"}, "bader_charges_e": {"Hf1": 2.71, "F2": -0.76, "F3": -0.76, "F4": -0.73, "F5": -0.73, "P6": 1.66, "P19": 1.66}, "homo_lumo_gap_eV": {"r²SCAN+rVV10": 5.17, "HSE06-D3(BJ)": 6.05}, "positions_Å": "Hf1 10.52 8.32 10.66; F2 9.21 6.86 10.71; F3 10.96 10.17 10.22; F4 11.05 8.31 12.51; F5 11.93 7.44 9.70; P6 8.31 9.80 11.62; C7 8.81 10.58 13.19; C8 6.75 8.95 12.04; C9 7.78 11.23 10.62; H10 9.09 9.81 13.90; H11 8.01 11.20 13.60; H12 9.69 11.20 13.01; H13 6.04 9.63 12.51; H14 6.97 8.13 12.72; H15 6.32 8.53 11.14; H16 7.31 10.89 9.70; H17 7.08 11.86 11.17; H18 8.67 11.80 10.35; P19 9.27 8.42 8.13; C20 7.49 8.04 8.07; C21 9.43 9.91 7.09; C22 9.99 7.10 7.10; H23 6.92 8.85 8.52; H24 7.32 7.13 8.65; H25 7.14 7.90 7.04; H26 9.01 9.76 6.09; H27 10.49 10.16 7.00; H28 8.93 10.75 7.57; H29 9.52 7.06 6.11; H30 9.85 6.15 7.61; H31 11.06 7.27 7.00"}, {"state": "HfF₄", "formula": "HfF₄", "bonded_neighbours_Å": {"Hf1": "F5 1.89, F2 1.89, F4 1.89, F3 1.89"}, "bader_charges_e": {"Hf1": 2.78, "F5": -0.69}}]}, "run_times": ["r²SCAN+rVV10 relaxation in our DFT code, with the learned potential PET-MAD choosing the steps, 18 runs (100 to 131 atoms): 50 to 438 s each on 16 vCPUs (AMD EPYC, Intel Xeon).", "r²SCAN+rVV10 single point in our DFT code, with a search for lower electronic states, 18 runs (100 to 131 atoms): 89 to 973 s each on 16 vCPUs (AMD EPYC, AMD EPYC 9755, Intel Xeon).", "search for low forms with the learned potential PET-MAD and D3(BJ), 7 runs (100 to 131 atoms): 1,295 to 4,543 s each on 16 vCPUs (AMD EPYC, Intel Xeon).", "search for low forms with the learned potential PET-MAD and D3(BJ) (105 atoms): 1,984 s on 32 vCPUs (AMD EPYC).", "rev-vdW-DF2 single point in our DFT code, with a search for lower electronic states, 5 runs (100 to 131 atoms): 50 to 252 s each on 16 vCPUs (AMD EPYC, AMD EPYC 9755, Intel Xeon).", "RPBE single point in our DFT code, with a search for lower electronic states, 5 runs (100 to 131 atoms): 32 to 88 s each on 16 vCPUs (AMD EPYC, Intel Xeon).", "HSE06-D3(BJ) single point in our DFT code, with a search for lower electronic states (105 atoms): 20 s on one H200.", "ωB97M-V single point in our DFT code, with a search for lower electronic states (105 atoms): 47 s on one H200.", "HSE06-D3(BJ) single point in our DFT code, with a search for lower electronic states, 2 runs (118 to 131 atoms): 22 to 24 s each on one H100.", "ωB97M-V single point in our DFT code, with a search for lower electronic states, 2 runs (118 to 131 atoms): 50 to 57 s each on one H100.", "search for a molecule's low forms with the learned potential OrbMol-v2, 3 runs (5 to 31 atoms): 16 to 70 s each on 8 vCPUs (AMD EPYC, Intel Xeon).", "r²SCAN+rVV10 relaxation of a molecule in our DFT code, with the learned potential OrbMol-v2 choosing the steps, 3 runs (5 to 31 atoms): 21 to 67 s each on 16 vCPUs (AMD EPYC).", "r²SCAN+rVV10 single point of a molecule in our DFT code, with a search for lower electronic states, 2 runs (5 to 13 atoms): 38 to 57 s each on 8 vCPUs (AMD EPYC).", "rev-vdW-DF2 single point of a molecule in our DFT code, with a search for lower electronic states, 2 runs (5 to 13 atoms): 22 s each on 8 vCPUs (AMD EPYC).", "RPBE single point of a molecule in our DFT code, with a search for lower electronic states, 2 runs (5 to 13 atoms): 11 to 13 s each on 8 vCPUs (AMD EPYC).", "HSE06-D3(BJ) single point of a molecule in our DFT code, with a search for lower electronic states (13 atoms): 32 s on 8 vCPUs (AMD EPYC).", "ωB97M-V single point of a molecule in our DFT code, with a search for lower electronic states (13 atoms): 83 s on 8 vCPUs (AMD EPYC).", "HSE06-D3(BJ) single point in our DFT code, with a search for lower electronic states, 2 runs (100 atoms): 699 to 877 s each on 16 vCPUs (Intel Xeon).", "ωB97M-V single point in our DFT code, with a search for lower electronic states, 2 runs (100 atoms): 3,264 to 3,282 s each on 16 vCPUs (Intel Xeon).", "r²SCAN+rVV10 single point of a molecule in our DFT code, with a search for lower electronic states (31 atoms): 134 s on 16 vCPUs (AMD EPYC).", "rev-vdW-DF2 single point of a molecule in our DFT code, with a search for lower electronic states (31 atoms): 42 s on 16 vCPUs (AMD EPYC).", "RPBE single point of a molecule in our DFT code, with a search for lower electronic states (31 atoms): 41 s on 16 vCPUs (AMD EPYC).", "HSE06-D3(BJ) single point of a molecule in our DFT code, with a search for lower electronic states, 2 runs (5 to 31 atoms): 11 to 16 s each on one H200.", "ωB97M-V single point of a molecule in our DFT code, with a search for lower electronic states (31 atoms): 53 s on one H200.", "ωB97M-V single point of a molecule in our DFT code, with a search for lower electronic states (5 atoms): 17 s on one H100."]}